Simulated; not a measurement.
{"formula": "VSiAs", "space_group": "P4/nmm", "property": "phonon-limited electrical resistivity", "method": {"name": "Harmonic phonons and their coupling to the electrons by linear response in r²SCAN, without spin–orbit coupling, and then the Boltzmann equation, whose result our own script scales to the converged plasma energy", "program": "dft", "known_error": "In our tests it gave 0.35 to 1.6 times the measured resistivities of 37 compounds, and typically 0.85 times."}, "notes": ["The mesh of phonons stands for a supercell 12 Å wide. The electrons' smearing of 0.4 eV, with which the phonons were calculated, can hide a weak charge-density wave. For the sums over the Fermi surface, the phonons and their coupling were interpolated onto a much denser mesh.", "The resistivity that is given without an axis is the inverse of the conductivity's mean over directions, the mean free path is a mean too, and the plasma energy a root mean square.", "In our tests on 20 superconductors, λ in r²SCAN was typically 1.5 times the value inferred from experiment."], "caution": "Some of these results are doubtful; see the notes after them.", "structure": {"origin_choice": 2, "cell": {"a": 3.389, "c": 7.442}, "sites": [["V", "2c", 0.25, 0.25, 0.2529], ["Si", "2a", 0.75, 0.25, 0], ["As", "2c", 0.25, 0.25, 0.6149]], "relaxed_in": "r²SCAN", "starting_structure": "a calculated one, made by putting other elements into a structure from the Materials Project or the Crystallography Open Database and relaxing it with the learned potential PET-OMat"}, "values": {"resistivity_300K_microohm_cm": 28, "resistivity_by_axis_300K_microohm_cm": {"a": 25, "c": 38}, "resistivity_rise_300K_percent_per_K": 0.4, "resistivity_77K_microohm_cm": 2.9, "resistivity_of_8nm_wire_along_best_of_three_axes_300K_microohm_cm": 76, "current_weighted_mean_free_path_300K_nm": 19, "drude_lifetime_300K_fs": 46, "electronic_thermal_conductivity_by_wiedemann_franz_300K_W_per_m_K": 26, "plasma_energy_eV": 1.9, "plasma_energy_by_axis_eV": {"a": 2.0, "c": 1.8}, "root_mean_square_fermi_speed_1e6_m_per_s": 0.36, "states_of_both_spins_at_fermi_level_per_eV_per_atom": 0.16, "electron_phonon_coupling_lambda": 0.1, "transport_electron_phonon_coupling": 0.11, "phonon_energy_below_which_half_of_the_transport_coupling_lies_meV": 24, "phonon_energy_below_which_half_of_the_resistivity_at_77K_lies_meV": 17}, "ground_state": {"method": "r²SCAN", "program": "dft", "energy_above_hull_meV_per_atom": 16, "magnetic_order": "none"}, "notes_on_the_results": {"notes": ["In μΩ cm, the resistivity is 1207 times the transport coupling, λ_tr, over the square of the plasma energy in eV, times 0.90 for how fully 300 K excites the phonons, and times 0.92 for the rest: the current favours the states that scatter least, and the bands change within kT of the Fermi level. The rise with temperature and the value at 77 K are by Ziman's formula, which at 77 K lay 10 to 80% above the full Boltzmann equation in our tests.", "The wire is a square one along a, the best of three directions at right angles, whose walls scatter every electron diffusely. Wires in other directions may differ: in our two tests on cubic metals, they gave up to 7% more in NiAl, and about twice as much in ReO₃.", "The mean free path isn't scaled to the converged plasma energy, and its convergence with the mesh for the Fermi surface wasn't checked. With an eighth of the points on the mesh for the Fermi surface, the resistivity comes out 2% lower, and changes by up to 3% along single directions, and the wire's differs by 1%. The full mesh's density of states is within 3% of the converged one. The phonons' own mesh wasn't refined. At q = (0, 0, 0.5), q = (0.5, 0, 0.5) and q = (0.5, 0.5, 0.5) in the reciprocal axes of the cell that is given, where a distortion would double the primitive cell, the phonons are merely interpolated, so an instability there could be missed."]}, "run_times": {"this_property": ["r²SCAN single point, 2 runs (6 atoms): 5 s (100 k-points) and 10 s (1,024 k-points) on 4 vCPUs (Intel Xeon).", "r²SCAN relaxation (6 atoms, 432 k-points, 4 steps): 13 s on 4 vCPUs (Intel Xeon).", "r²SCAN DFPT electron–phonon coupling with its ground state, Boltzmann resistivity and Eliashberg equations (6 atoms, 432 k-points, 16-point q-mesh, 8,192-point fine k- and q-mesh): 35 min on 16 vCPUs (Intel Xeon).", "Together these used 9.4 vCPU-hours."]}}